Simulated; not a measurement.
{"formula": "LuBr3", "space_group": "C2/m", "property": "effective masses", "method": {"name": "r²SCAN+rVV10 without spin–orbit coupling or phonons, as the bare bands' conductivity masses, averaged over each edge's carriers at 300 K", "program": "The DFT code and BoltzTraP2 26.3.1", "known_error": "In our tests against HSE06 with spin–orbit coupling, r²SCAN's mean masses were 8% off for the electrons of 12 semiconductors and 13% off for the holes of nine, which were mostly too light."}, "notes": ["The layers lie in the ab plane.", "A carrier's mass is the harmonic mean over directions.", "The distance to the next band is the least at one k-point, among the states within 0.1 eV of the edge.", "Coordinates of k are in the reciprocal axes of the conventional cell.", "The remaining notes are on the crystal's structure and ground state.", "The gap of a halide in r²SCAN+rVV10 is typically 25 to 35% too narrow, by our tests."], "caution": "The crystal's structure or ground state is in some doubt; see the notes after the results.", "values": {"electron_mass_mₑ": 0.95, "electron_masses_by_direction_mₑ": {"along b": 0.68, "at 11° from [101]": 0.89, "at 12° from [10−1]": 1.7}, "electron_mass_within_layers_mₑ": 0.86, "electron_density_of_states_mass_mₑ": 1.2, "effective_density_of_conduction_states_at_300_K_per_cm3": 3.3e+19, "conduction_bottom_at": "zone-boundary point k = (0, 1, 0)", "distance_to_the_next_conduction_band_eV": 0.23, "hole_mass_mₑ": 1.6, "hole_masses_by_direction_mₑ": {"at 3° from the normal to the ab plane": 0.71, "at 3° from a": 3.0, "along b": 6.1}, "hole_mass_within_layers_mₑ": 4.0, "hole_density_of_states_mass_mₑ": 2.9, "effective_density_of_valence_states_at_300_K_per_cm3": 1.2e+20, "valence_top_at": "Γ", "distance_to_the_next_valence_band_eV": 0.06}, "structure": {"cell": {"a": 6.902, "b": 11.933, "c": 6.749, "beta": 109.8}, "sites": [["Lu", "4g", 0, 0.1664, 0], ["Br", "4i", 0.2307, 0, 0.2501], ["Br", "8j", 0.2448, 0.174, 0.7548]], "relaxed_in": "r²SCAN+rVV10", "starting_structure": "a calculated one from the Alexandria database"}, "ground_state": {"method": "r²SCAN+rVV10", "program": "dft", "energy_above_hull_meV_per_atom": 0, "magnetic_order": "none"}, "notes_on_the_results": {"notes": ["The remaining notes are on the crystal's structure and ground state.", "Learned potentials relaxed some other structures of this formula and put them higher, and DFT didn't calculate them, so one may still be lower."]}, "run_times": {"this_property": ["r²SCAN+rVV10 single point with band energies, 5 runs (8 atoms, 36 k-points): from 7 s (bands at 68 k-points) to 20 s (bands at 320 k-points) on 16 vCPUs (Intel Xeon), summing to 67 s.", "BoltzTraP2, band interpolation and Boltzmann transport (8 atoms, 8 bands, 578 irreducible k-points): 11 s on 4 vCPUs (AMD EPYC).", "Together these used 19 vCPU-minutes."]}}